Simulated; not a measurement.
{"formula": "EuSn2P2", "space_group": "R-3m", "property": "Mössbauer parameters", "of": {"nucleus": "151Eu"}, "method": {"name": "r²SCAN+rVV10", "program": "dft", "known_error": "In our tests its isomer shifts missed 26 measured ones by 1.3 mm/s on average, of a range of 14."}, "notes": ["The parameters are for atoms at rest. Velocities are for the γ ray of 21.54 keV. The coupling is eQVzz, for the ground level's tabulated quadrupole moment Q of +903 mb (Stone, IAEA, INDC(NDS)-0833, 2021).", "The isomer shift is against EuF₃, from the density at the nucleus by a straight line that is fitted to the measured shifts of 26 sites. It spreads the shifts of Eu(II) about half as widely again as they are measured. For Eu(III) it has held only in oxides and a fluoride. Beside Cl and Br, r²SCAN left that ion partly divalent, and its shift 4 mm/s too low. We haven't compared this nucleus's calculated couplings with measured ones.", "Spin–orbit coupling is left out, which can move the gradients at and beside Eu and Sn. In our tests it moved some heavy elements' by next to nothing, and Bi's in Bi₂Se₃ by over half.", "The gradients are those of the magnetic state, whose order, uneven filling of the orbitals or slight distortion can give a site a gradient or an asymmetry that the structure's symmetry forbids.", "In a metal, Eu that is really trivalent or of intermediate valence can come out too nearly divalent, with a shift that is several mm/s too low.", "The remaining notes are on the crystal's structure and ground state.", "r²SCAN can make the volume of a compound of divalent Eu 5% too small."], "caution": "The crystal's structure or ground state is in some doubt; see the notes after the results.", "values": {"sites": {"Eu": {"isomer_shift_mm_per_s": -9.7, "quadrupole_coupling_mm_per_s": 3.39, "Vzz_1e21_V_per_m2": 2.7, "asymmetry": 0, "Vzz_axis": "along c"}}}, "structure": {"cell": {"a": 4.088, "c": 25.778}, "sites": [["Eu", "3a", 0, 0, 0], ["Sn", "6c", 0, 0, 0.212], ["P", "6c", 0, 0, 0.4037]], "relaxed_in": "r²SCAN+rVV10", "starting_structure": "a calculated one from the Alexandria database"}, "ground_state": {"method": "r²SCAN+rVV10", "program": "dft", "energy_above_hull_meV_per_atom": 0, "magnetic_order": "ferromagnetic", "kind_of_order_is_decided_in_this_method": false}, "notes_on_the_results": {"notes": ["No hyperfine field is given, since in our tests at Eu and Gd its contact part was 3 to 8 times the whole measured field.", "The remaining notes are on the crystal's structure and ground state.", "The magnetic order is undecided, since the lowest states are too close to rank with confidence.", "r²SCAN puts europium's filled 4f states too high, which often closes a gap, and then makes its magnetic order unreliable. In that functional the crystal's electrons nearly fill whole bands, so the real one may well be a semiconductor.", "Spin–orbit coupling takes the ground state's density of states at the Fermi level from 0.11 to 0.15 per eV per atom.", "r²SCAN+rVV10 can choose the wrong magnetic order in a metal."]}, "run_times": {"this_property": ["r²SCAN+rVV10 single point with electric field gradients, 2 runs (5 atoms, spin-polarised): 34 s (1,728 k-points) and 44 s (3,200 k-points) on 16 vCPUs (Intel Xeon)."]}}